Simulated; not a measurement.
{"formula": "SrMgAu2Ga", "space_group": "I-4m2", "property": "Mössbauer parameters", "of": {"nucleus": "197Au"}, "method": {"name": "r²SCAN", "program": "dft", "known_error": "Those of linear gold(I) were 11 to 38% too small, and those of square-planar gold(III) up to 1.9 mm/s off, most of all where the measured one is near zero."}, "notes": ["Spin–orbit coupling is left out, which can move the gradients at and beside Au. In our tests it moved some heavy elements' by next to nothing, and Bi's in Bi₂Se₃ by over half.", "The line was fitted to shifts from −1.47 to +2.45 mm/s, so one outside that range may be further off."], "values": {"sites": {"Au": {"isomer_shift_mm_per_s": null, "quadrupole_splitting_mm_per_s": 2.11, "Vzz_1e21_V_per_m2": 18.7, "asymmetry": 0.61, "Vzz_axis": "at right angles to c"}}}, "structure": {"cell": {"a": 4.329, "c": 11.967}, "sites": [["Sr", "2a", 0, 0, 0], ["Mg", "2c", 0, 0.5, 0.25], ["Au", "4e", 0, 0, 0.3827], ["Ga", "2d", 0, 0.5, 0.75]], "relaxed_in": "r²SCAN", "starting_structure": "a calculated one from the Alexandria database"}, "ground_state": {"method": "r²SCAN", "program": "dft", "energy_above_hull_meV_per_atom": 22, "magnetic_order": "none"}, "notes_on_the_results": {"notes": ["The parameters are for atoms at rest. Velocities are for the γ ray of 77.3 keV. The splitting has the sign of eQVzz, for the ground level's tabulated quadrupole moment Q of +547 mb (Stone, IAEA, INDC(NDS)-0833, 2021).", "At Au the isomer shift comes out as +5.40 mm/s.", "By Löwdin's projections in the DFT code, Au's d orbitals hold 9.68 electrons, and dxy + dx²−y² − (dxz + dyz)/2 − dz² is −0.03, with z along the axis of Vzz. These counts move charge from anions to cations, so they compare only between sites with like neighbours, and to about 0.03 electron. A positive imbalance makes Vzz more positive, but uneven p orbitals, which aren't counted, often outweigh it.", "The isomer shift is against a source in Pt, from the density at the nucleus by a straight line that is fitted to the measured shifts of 12 sites. It misses those by nearly a fifth of their range, so the shift isn't given as a value."]}, "run_times": {"this_property": ["r²SCAN single point with electric field gradients (5 atoms, 4,000 k-points): 94 s on 4 vCPUs (Intel Xeon).", "r²SCAN single point with electric field gradients on a coarser k-mesh as a check (5 atoms, 1,728 k-points): 20 s on 4 vCPUs (Intel Xeon).", "r²SCAN single point (5 atoms, 864 k-points): 27 s on 4 vCPUs (AMD EPYC).", "Together these used 9.4 vCPU-minutes."]}}